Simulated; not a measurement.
{"material": "amorphous Si₆₂B₂₁Zr₁₇ oxide", "nominal_atomic_percent": {"B": 7.25, "O": 65.46, "Si": 21.42, "Zr": 5.87}, "how_its_cells_were_made": "The learned potential PET-MAD-S 1.6 cooled 6 melts of about 100 atoms (starting temperature 4200 to 4500 K) at 120 K/ps, with its pressure corrected to DFT's, to 45% of their starting temperature, and then to 300 K in a few ps. VASP, in r²SCAN+rVV10 without spin, then relaxed each glass's atoms and volume at 0 K. Springs kept the hot anions from pairing. So fast a quench leaves more disorder than a real glass has, and the composition may really crystallise or unmix.", "cell": "Number 4 of 6. One cell's values scatter about the glass's.", "atoms_in_the_cell": {"B": 8, "O": 66, "Si": 22, "Zr": 5}, "structure": {"method": "A learned potential's quench, last relaxed in r²SCAN+rVV10 by our DFT code.", "cubic_cell_side_angstrom": 10.927, "positions_angstrom": {"B": [[4.89, 10.69, 7.26], [6.3, 5.76, 1.18], [3.07, 3.23, 2.44], [5.61, 5.08, 9.87], [10.34, 5.73, 7.34], [0.77, 2.06, 7.08], [0.17, 5.93, 1.43], [9.95, 1.79, 2.73]], "O": [[1.03, 2.07, 10.89], [5.95, 5.92, 2.46], [4.97, 0.29, 8.56], [9.41, 5.61, 6.36], [7.31, 8.0, 8.16], [10.13, 5.62, 0.5], [7.51, 6.28, 0.69], [10.43, 1.91, 6.59], [7.3, 2.25, 8.7], [1.16, 8.77, 2.06], [3.16, 7.2, 2.72], [3.63, 10.39, 6.82], [3.73, 8.65, 4.86], [2.45, 0.32, 2.33], [0.0, 5.65, 2.73], [7.7, 10.49, 8.75], [8.39, 9.54, 6.35], [9.27, 8.58, 0.1], [2.61, 7.26, 8.73], [6.3, 7.97, 4.13], [9.47, 1.86, 10.29], [5.99, 10.56, 6.5], [7.28, 5.54, 4.74], [7.27, 4.24, 7.02], [3.58, 2.59, 1.39], [6.61, 8.62, 10.63], [5.25, 2.52, 6.85], [0.8, 5.53, 7.09], [0.79, 2.58, 8.34], [1.89, 1.76, 6.38], [8.08, 4.08, 1.71], [4.64, 6.15, 4.65], [2.09, 6.55, 5.06], [0.69, 8.09, 10.1], [0.78, 4.23, 4.79], [8.08, 1.17, 5.83], [5.53, 5.01, 0.32], [3.07, 1.87, 9.35], [8.42, 4.32, 10.04], [10.59, 3.05, 2.6], [5.49, 3.98, 9.07], [6.05, 2.22, 2.59], [2.76, 10.06, 9.55], [2.98, 4.3, 6.21], [1.66, 10.19, 4.86], [10.15, 6.07, 8.62], [10.85, 10.6, 10.32], [3.24, 8.09, 0.28], [2.05, 4.14, 2.44], [3.57, 2.83, 3.7], [4.02, 0.49, 4.57], [8.89, 3.43, 5.02], [8.57, 1.73, 2.53], [4.69, 0.43, 0.06], [1.91, 4.38, 9.83], [7.26, 10.38, 4.15], [7.13, 2.26, 0.22], [7.75, 10.68, 0.6], [1.35, 6.41, 0.89], [7.66, 8.65, 2.19], [4.76, 8.59, 8.99], [10.25, 1.2, 4.07], [9.82, 9.01, 8.46], [5.84, 6.27, 9.28], [10.56, 0.79, 1.73], [5.33, 10.03, 2.47]], "Si": [[9.43, 1.92, 5.34], [2.24, 7.71, 1.5], [3.23, 10.14, 5.24], [8.59, 5.1, 0.55], [6.15, 7.83, 9.27], [6.11, 6.38, 4.0], [8.2, 2.75, 9.98], [10.7, 1.09, 0.11], [7.86, 9.06, 0.67], [7.4, 10.65, 5.7], [3.4, 7.16, 4.33], [8.33, 9.25, 7.93], [10.41, 9.08, 9.97], [3.23, 8.48, 9.6], [6.26, 3.28, 7.82], [7.41, 2.58, 1.88], [8.2, 4.7, 5.77], [6.54, 9.28, 3.2], [1.76, 2.8, 9.63], [1.71, 5.15, 5.77], [3.71, 0.44, 9.68], [0.61, 4.19, 3.18]], "Zr": [[6.59, 0.39, 10.12], [3.58, 2.47, 5.68], [4.39, 0.98, 2.47], [1.09, 6.2, 9.43], [0.91, 10.5, 3.04]]}}, "density": {"method": "The volume that VASP's r²SCAN+rVV10 gave after the learned potential's quench.", "known_error": "It was 4% from the measured density (root mean square) in 45 oxide glasses and dense films.", "g_per_cm3": 2.82}, "thermal_conductivity": {"method": "Calculated by the harmonic theory of Allen and Feldman, in r²SCAN+rVV10 without spin, by our plane-wave PAW DFT code. That relaxed the cell's atoms again at its volume, to 0.003 eV/Å, and found its force constants by perturbation theory, at 500 eV and Γ. They were interpolated to 4×4×4 wavevectors, with the long-ranged forces of the Born charges. A mode's diffusivity sums its couplings to the others by the heat flux, and we gave that sum's delta function a Gaussian's standard deviation of 1.5 meV, which is four spacings of the lower half of the modes. The modes have Bose–Einstein statistics, and the structure is frozen at every temperature. Anharmonicity, the long free paths of sound waves, any electrons' heat and a film's interfaces are left out.", "known_error": "It usually reads low, and it failed its check on films. For about 55 bulk oxide glasses at room temperature, it gave a median 0.8 of the measured value, and 0.65 to 1.1 for eight in ten. About a quarter of those were measured as diffusivities, which we multiplied by our own heat capacities. For 19 oxide and nitride films the median was 0.8 too, but that range was 0.5 to 1.6, and it predicted the changes between one laboratory's films no better than assuming none. In–Zn and In–Ga–Zn oxides read 0.45 to 0.75, and no oxide of Hf or Zr could be checked. Other temperatures are nearly unchecked, and the cold values can be much lower still, as Si₃N₄'s was at 100 K.", "at_300_k_w_per_m_k": 0.768, "along_x_y_and_z_at_300_k_w_per_m_k": [0.8, 0.729, 0.773], "by_temperature_w_per_m_k": {"100 K": 0.387, "150 K": 0.534, "200 K": 0.636, "250 K": 0.711, "300 K": 0.768, "400 K": 0.847, "500 K": 0.899, "600 K": 0.933}}, "dielectric_response": {"method": "Perturbation theory in r²SCAN+rVV10 by our DFT code, on a shifted 2×2×2 mesh, with the ions' part from the harmonic modes at Γ. One soft mode can dominate that part in a cell.", "known_error": "These weren't themselves checked against measurements. In 356 oxide cells both constants were a median 2% above those of a method in VASP, whose static constant erred by about 25% against measured oxides. That one was 1.6 to 1.8 times too high for five of nine films with much La or Zr, and only 0.4 to 0.6 of the four highest measured constants, those of Nb₂O₅, SrTa₂O₆, LaLuO₃ and a bismuth borate.", "electronic_dielectric_constant": 2.58, "static_dielectric_constant": 5.85, "mean_born_charges_e": {"B": 2.33, "O": -1.74, "Si": 3.38, "Zr": 4.38}}, "run_times": ["r²SCAN+rVV10 relaxation, perturbation theory with a field and Allen–Feldman sums in our DFT code (101 atoms): 519 s on 16 vCPUs (AMD EPYC)."]}